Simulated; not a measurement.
{"formula": "CaPtAu", "space_group": "Imma", "property": "electric field gradients and quadrupole couplings", "method": {"name": "r²SCAN", "program": "dft", "known_error": "These runs use's own PAW data, which differ from the ground state's."}, "notes": ["The gradients are for atoms at rest. Vzz is the tensor's principal value of largest size. A coupling is the size of eQVzz/h, for the isotope's tabulated quadrupole moment Q (Stone, IAEA, INDC(NDS)-0833, 2021).", "Spin–orbit coupling is left out, which can move the gradients at and beside Pt and Au. In our tests it moved some heavy elements' by next to nothing, and Bi's in Bi₂Se₃ by over half.", "We haven't compared a gradient at Pt with measurement, so the known error doesn't cover it."], "caution": "Some of these results are doubtful; see the notes after them.", "values": {"sites": {"Ca": {"Vzz_1e21_V_per_m2": 0.33, "asymmetry": 0.58, "isotope": "43Ca", "quadrupole_coupling_size_MHz": 0.33, "highest_NQR_line_MHz": 0.068}, "Pt": {"Vzz_1e21_V_per_m2": -26.9, "asymmetry": 0.08}, "Au": {"Vzz_1e21_V_per_m2": -31.7, "asymmetry": 0.25, "Vzz_axis": "at 42° to its shortest bond (to Au)", "isotope": "197Au", "quadrupole_coupling_size_MHz": 419, "highest_NQR_line_MHz": 212}}}, "structure": {"cell": {"a": 5.494, "b": 5.564, "c": 7.755}, "sites": [["Ca", "4e", 0, 0.25, 0.629], ["Pt", "4a", 0, 0, 0], ["Au", "4c", 0.25, 0.25, 0.25]], "relaxed_in": "r²SCAN", "starting_structure": "a calculated one from the Alexandria database"}, "ground_state": {"method": "r²SCAN", "program": "dft", "energy_above_hull_meV_per_atom": 49, "magnetic_order": "none"}, "notes_on_the_results": {"notes": ["By Löwdin's projections in the DFT code, Au's d orbitals hold 9.64 electrons, and dxy + dx²−y² − (dxz + dyz)/2 − dz² is +0.05, with z along the axis of Vzz. These counts move charge from anions to cations, so they compare only between sites with like neighbours, and to about 0.03 electron. A positive imbalance makes Vzz more positive, but uneven p orbitals, which aren't counted, often outweigh it.", "The gradient at Pt is what is left of large parts that cancel.", "The gradient at Au is less sure than the known error says. Those of linear gold(I) were 11 to 38% too small, and those of square-planar gold(III) up to 1.9 mm/s off, most of all where the measured one is near zero.", "At Ca and Pt, a coarser mesh of k-points may change the gradient by up to a quarter, or by 0.04 × 10²¹ V/m² where it is small."]}, "run_times": {"this_property": ["r²SCAN single point with electric field gradients (6 atoms, 15×15×15 k-mesh): 80 s on 4 vCPUs (Intel Xeon).", "r²SCAN single point with electric field gradients on a coarser k-mesh as a check (6 atoms, 1,536 k-points): 58 s on 4 vCPUs (Intel Xeon).", "r²SCAN single point (6 atoms, 9×9×9 k-mesh): 22 s on 4 vCPUs (AMD EPYC).", "Together these used 11 vCPU-minutes."]}}